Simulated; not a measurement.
{"formula": "Mn3Te2Se4", "space_group": "P3m1", "property": "magnetic ground state among collinear orders", "method": {"name": "r²SCAN+rVV10", "program": "dft", "known_error": "On metals of V to Ni other than oxides and halides in our tests, it told rightly whether a magnet has a net moment or is an antiferromagnet in 82 of 96, made strong magnets' net moments 14% too large on average, and gave moments to 13 of 22 that have no magnetic order. Its competing phases and elements may have used any of our builds. Put on one zero, their energies agreed within 0.13 meV per atom in nine of ten, but about one magnetic run in fifty ended in another state."}, "notes": ["The moments are spins alone, and a site's is that within a sphere whose radius is about 0.4 of its atom's shortest bond.", "A label such as Mn1 counts that element's sites, in the structure's order.", "The values with spin–orbit coupling rest on a further run, with no atom moved and the spins started along c. All the others leave it out.", "The polarisation is averaged over about 0.1 eV.", "Moments that are too large can reverse the polarisation's sign, as they do in iron.", "In our tests, without rVV10, r²SCAN made most magnetic metals' net moments too large, a few by over half. A weak moment can be several times too large, and even a large one may not be real.", "Without a U, r²SCAN+rVV10 can turn an insulating sulfide or selenide with moments into a metal, as r²SCAN did GaV₄S₈ in our tests, though most such metals had no gap in HSE06 either.", "r²SCAN's large moments on Mn made several metals' volumes over 5% too large in our tests."], "caution": "Some of these results are doubtful; see the notes after them.", "values": {"magnetic_order": "ferromagnetic", "kind_of_order_is_decided_in_this_method": true, "net_moment_μB_per_formula_unit": 9.27, "magnetisation_T": 0.53, "site_moments_μB": {"Mn1": 3.43, "Mn2": 3.47, "Mn3": 3.45, "Te1": -0.23, "Te2": -0.23, "Se1": -0.21, "Se2": -0.15, "Se3": -0.19, "Se4": -0.13}, "spin_polarisation_at_fermi_level_percent": 67, "with_spin_orbit": {"sizes_of_spin_moments_μB": {"Mn": 3.46, "Te": 0.21, "Se": 0.16}, "net_spin_moment_μB_per_formula_unit": 9.4}, "without_it_on_the_same_k_points": {"sizes_of_spin_moments_μB": {"Mn": 3.45, "Te": 0.22, "Se": 0.16}, "net_spin_moment_μB_per_formula_unit": 9.32}, "list_of_orders": [{"order": "parallel spins", "energy_meV_per_magnetic_atom": 0}, {"order": "spins opposed in none of the Mn1–Mn2 pairs at 5.43 Å, none of the Mn1–Mn3 pairs at 5.95 Å and all of the Mn2–Mn3 pairs at 6.01 Å", "energy_meV_per_magnetic_atom": 15.7}, {"order": "spins opposed in none of the Mn1–Mn2 pairs at 5.43 Å, all of the Mn1–Mn3 pairs at 5.95 Å and none of the Mn2–Mn3 pairs at 6.01 Å", "energy_meV_per_magnetic_atom": 16.6}]}, "structure": {"cell": {"a": 3.674, "c": 17.384}, "sites": [["Mn", "1a", 0, 0, 0], ["Mn", "1a", 0, 0, 0.3121], ["Mn", "1a", 0, 0, 0.6579], ["Te", "1b", "1/3", "2/3", 0.5626], ["Te", "1b", "1/3", "2/3", 0.9049], ["Se", "1b", "1/3", "2/3", 0.2346], ["Se", "1c", "2/3", "1/3", 0.0752], ["Se", "1c", "2/3", "1/3", 0.3899], ["Se", "1c", "2/3", "1/3", 0.7336]], "relaxed_in": "r²SCAN+rVV10", "starting_structure": "a calculated one, made by putting other elements into a structure from the Materials Project or the Crystallography Open Database and relaxing it with the learned potential PET-OMat"}, "ground_state": {"method": "r²SCAN+rVV10", "program": "dft", "energy_above_hull_meV_per_atom": 58}, "notes_on_the_results": {"notes": ["By their coarse meshes of k-points, the list's energies can be several meV off.", "The crystal's relaxation moved far from the starting structure.", "This is the lowest state found from 23 collinear starts. The list's distances and energies, per Mn, are from rougher runs with fewer k-points, on the structure relaxed from parallel spins. With the two compared states relaxed and with the full k-points, the best other state of short period (spins opposed in none of the Mn1–Mn2 pairs at 5.43 Å, all of Mn1–Mn3 at 5.95 Å and all of Mn2–Mn3 at 6.01 Å) lies 24 meV per Mn higher. An order that turns over less often, as with two layers up and two down, or unevenly, as with one spin in four, lies closer to parallel spins, at +12.8 meV per Mn with the full k-points, but isn't counted as the best other state. At least one more order whose period is longer than the shortest in its direction lies closer too, and isn't counted either. The list leaves out further states, from +19.4 up.", "The best other state, which lay at +33 meV per Mn in the rougher runs, has relaxed into a structure that differs from the ground state's by a strain of up to 3.1% and shifts of up to 0.10 Å. A start with parallel spins that is relaxed from there reaches no clearly lower form."]}}